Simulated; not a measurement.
{"formula": "SmSnF7", "space_group": "P2_1/c", "property": "lattice thermal conductivity", "of": {"temperature_K": 300}, "method": {"name": "the phonons' Boltzmann equation with three-phonon, four-phonon and isotope scattering, and wave-like tunnelling between branches, on forces from r²SCAN", "program": "Our DFT code, phono3py 4.13 and FourPhonon 1.3, with our own scripts for the force constants", "known_error": "In our test of r²SCAN near 300 K on 44 crystals that are bonded in three dimensions, it lay typically 13% above single crystals' measured values and 50% above polycrystals', and one in ten was off by a factor of 2."}, "notes": ["The crystal is taken as perfectly ordered, and any mixing of its elements on one kind of site, as in a solid solution, would usually lower the conductivity, and greatly if their masses differ widely.", "The conductivity is a mean over directions, for the perfect lattice as it is at 0 K, whether or not that survives to this temperature.", "The force constants were fitted to the forces in 70 randomly displaced supercells, with Born charges found by perturbation theory in our DFT code with r²SCAN.", "The strongest bonds set the cubic forces' share, which says little of a loosely held atom.", "The carriers' medians are weighted by the heat that each mode carries, and that of the free path needn't be the product of the other two. These medians follow whichever modes still carry the heat, so more scattering can raise them.", "Branches are counted from the lowest at each wavevector.", "The phonons' mesh has 135 wavevectors, and a listed mode's share of the heat is that of all its equivalent wavevectors together. The modes nearest Γ also stand for the longer waves that the mesh misses, so their shares, and those of the lowest frequencies, depend on the mesh.", "Tunnelling between branches is in the conductivity, and is left out of the shares of the heat and of the medians.", "The 4f levels of Sm, which scatter phonons and hold heat in a real crystal, are left out.", "An element's sites are numbered in the order in which the structure lists them.", "Wavevectors q are in the reciprocal axes of the conventional cell.", "Our tests of these vibrations against measurement had no crystal with a partly filled 4f shell in the core.", "The values leave out spin–orbit coupling.", "The remaining notes are on the crystal's structure and ground state.", "Sm is calculated as trivalent, with its 4f electrons held in the core, so their moment and levels are left out. Its PAW file is pslibrary's, regenerated with an added f projector that was set by agreement with VASP.", "Sm's empty 4f level may really lie below the conduction band, and narrow the gap.", "The gap in r²SCAN is usually too narrow, unless a real 4f level lies inside it.", "The ground state's values with spin–orbit coupling are our DFT code's without it, plus the changes that VASP finds in r²SCAN, since our DFT code can't add it with our PAW files that hold 4f electrons in the core."], "caution": "The crystal's structure or ground state is in some doubt; see the notes after the results.", "structure": {"cell": {"a": 9.046, "b": 5.63, "c": 12.172, "beta": 117.96}, "sites": [["Sm", "4e", 0.1877, 0.2413, 0.265], ["Sn", "4e", 0.2726, 0.7445, 0.0425], ["F", "4e", 0.027, 0.7394, 0.9464], ["F", "4e", 0.035, 0.5935, 0.7316], ["F", "4e", 0.2572, 0.5483, 0.1713], ["F", "4e", 0.2708, 0.0255, 0.1382], ["F", "4e", 0.2814, 0.0487, 0.4563], ["F", "4e", 0.2893, 0.5515, 0.4175], ["F", "4e", 0.4822, 0.231, 0.3611]], "relaxed_in": "r²SCAN", "starting_structure": "a calculated one from the Materials Project"}, "values": {"conductivity_W_per_m_K": 2.2, "conductivity_by_axis_W_per_m_K": {"a": 2.1, "b": 2.2, "c": 2.3}, "isotopically_pure_conductivity_W_per_m_K": 2.2, "conductivity_in_100_nm_grains_W_per_m_K": 1.8, "conductivity_by_axis_within_one_100_nm_grain_W_per_m_K": {"a": 1.6, "b": 1.8, "c": 1.8}, "frequency_below_which_heat_is_carried_in_100_nm_grains_cm-1": {"50%": 44, "90%": 157}, "percent_of_heat_by_the_lowest_three_branches_in_100_nm_grains": 72, "lattice_thermal_diffusivity_mm2_per_s": 0.95, "isochoric_heat_capacity_MJ_per_m3_K": 2.3, "heat_carriers": {"median_free_path_nm": 23, "median_speed_km_per_s": 2.7, "median_lifetime_ps": 8.5, "percent_of_heat_capacity_that_carries_half_the_heat": 0.55}, "frequency_below_which_heat_is_carried_cm-1": {"50%": 38, "90%": 117}, "percent_of_heat_by_frequency_cm-1": {"0 to 25": 22, "25 to 50": 45, "50 to 75": 17, "75 to 100": 4, "100 to 125": 2, "125 to 150": 2, "150 to 175": 1, "175 to 200": 1, "200 to 225": 1, "225 to 250": 1, "over 250": 5}, "percent_of_heat_by_branch": {"1": 38, "2": 27, "3": 15, "4": 2, "5": 1, "6": 1, "7 to 108": 17}, "modes_that_carry_the_most_heat": [{"branch": 1, "at": "q = (1/5, 1/9, −1/3)", "equivalent_wavevectors": 4, "frequency_cm-1": 23, "speed_km_per_s": 3.4, "lifetime_ps": 24, "percent_of_heat": 6.2}, {"branch": 1, "at": "q = (0, 1/9, 1/3)", "equivalent_wavevectors": 4, "frequency_cm-1": 25, "speed_km_per_s": 2.8, "lifetime_ps": 20, "percent_of_heat": 3.4}, {"branch": 1, "at": "q = (1/5, 1/9, 0)", "equivalent_wavevectors": 4, "frequency_cm-1": 27, "speed_km_per_s": 3.2, "lifetime_ps": 17, "percent_of_heat": 3.4}, {"branch": 1, "at": "q = (1/5, 0, −1/3)", "equivalent_wavevectors": 2, "frequency_cm-1": 23, "speed_km_per_s": 3.0, "lifetime_ps": 24, "percent_of_heat": 3.2}, {"branch": 2, "at": "q = (1/5, 1/9, 0)", "equivalent_wavevectors": 4, "frequency_cm-1": 32, "speed_km_per_s": 3.6, "lifetime_ps": 12, "percent_of_heat": 3.1}, {"branch": 1, "at": "q = (0, 1/9, 0)", "equivalent_wavevectors": 2, "frequency_cm-1": 15, "speed_km_per_s": 2.4, "lifetime_ps": 60, "percent_of_heat": 3.0}, {"branch": 2, "at": "q = (0, 1/9, 1/3)", "equivalent_wavevectors": 4, "frequency_cm-1": 38, "speed_km_per_s": 3.8, "lifetime_ps": 9.4, "percent_of_heat": 2.9}, {"branch": 2, "at": "q = (1/5, 1/9, −1/3)", "equivalent_wavevectors": 4, "frequency_cm-1": 28, "speed_km_per_s": 2.7, "lifetime_ps": 18, "percent_of_heat": 2.9}], "heat_capacity_weighted_anharmonic_linewidth_percent_of_frequency": 3.1, "cubic_forces_at_classical_thermal_displacements_percent_of_harmonic": 18, "four_phonon_percent_of_heat_carrying_phonons_scattering": 12, "tunnelling_percent_of_conductivity": 22}, "ground_state": {"method": "r²SCAN", "program": "our DFT code", "energy_above_hull_meV_per_atom": 0, "magnetic_order_without_4f_moments": "none"}, "notes_on_the_results": {"notes": ["The conductivity would be 12% higher without four-phonon scattering, and unchanged in the relaxation-time approximation.", "Our own correction for the longest sound waves, which phono3py's mesh samples poorly, gives 15% of the conductivity.", "The grains' walls are taken to scatter every phonon. The conductivity in grains includes 0.48 W/(m K) of tunnelling, which was calculated again with the walls' scattering added to the modes' widths. The values by axis within one grain include tunnelling.", "Tunnelling isn't calculated again for the mean values without four-phonon scattering and with one isotope of each element, but is held at 0.48 W/(m K).", "By the fitted force constants, the lowest optical mode at Γ is 56 cm⁻¹, with 73% of its kinetic energy on F (24% on F5 and 18% on F6) and 21% on Sm; and the lowest mode of the waves that double the cell, at q = (1/2, 0, 0), is 35 cm⁻¹, moving the atoms mostly along b, with 40% of its kinetic energy on Sm, 31% on F and 29% on Sn. Under 40 cm⁻¹ the fit can be off by tens of cm⁻¹, and can hide a weak instability. A mode can be low because its atoms are heavy, so these shares needn't show which atom is held most loosely.", "A separate calculation of its harmonic spectrum, by frozen waves, found no imaginary mode at its own wavevectors.", "The remaining notes are on the crystal's structure and ground state.", "Learned potentials relaxed some other structures of this formula and put them higher, and DFT didn't calculate them, so one may still be lower."]}, "run_times": {"this_property": ["Drawing of randomly displaced supercells: 3 s on 4 vCPUs (AMD EPYC).", "Our DFT code, r²SCAN single point, 74 runs: from 9 s (108 atoms, 3 k-points) to 61 s (180 atoms, 4 k-points) on 16 vCPUs, summing to 32 min.", "Our DFT code, r²SCAN DFPT permittivity and Born charges with their ground state (36 atoms, 24 k-points): 6.2 min on 16 vCPUs (Intel Xeon).", "phono3py and FourPhonon, phonon Boltzmann transport with three-phonon scattering and randomly sampled four-phonon processes, after a fit of force constants to given forces (36 atoms, 135 three-phonon q-points): 9.3 min on 16 vCPUs (AMD EPYC).", "Together these used 13 vCPU-hours."]}}